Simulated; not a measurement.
{"formula": "PdAu14Sn", "space_group": "Amm2", "property": "plasma frequency and Fermi velocity", "method": {"name": "r²SCAN", "program": "The DFT code and BoltzTraP2 26.3.1", "known_error": "In our tests on 28 metals, its plasma frequencies missed the measured ones by 13% in the median and were mostly too high, most of all in the magnets Fe and FeSn, at 1.7 and 2.6 times the measured."}, "notes": ["BoltzTraP2 interpolated the bands from 16840 irreducible k-points. The sums over the Fermi surface are at 300 K, without spin–orbit coupling. The plasma frequency is Drude's, unscreened. All electrons are taken to have one mean free path λ, which isn't calculated. Correlations that make electrons heavier are left out."], "values": {"plasma_frequency_eV": 5.46, "rms_fermi_velocity_1e5_m_per_s": 8.21, "resistivity_times_mean_free_path_1e-16_ohm_m2": 14.5, "lowest_plasma_frequency_eV": 5.31, "highest_plasma_frequency_eV": 5.62, "resistivity_times_mean_free_path_along_best_axis_1e-16_ohm_m2": 14.3, "resistivity_times_mean_free_path_along_worst_axis_1e-16_ohm_m2": 14.7}, "structure": {"cell": {"a": 9.706, "b": 5.717, "c": 10.173}, "sites": [["Pd", "2a", 0, 0, 0], ["Au", "2b", 0.5, 0, 0.1662], ["Au", "2b", 0.5, 0, 0.6666], ["Au", "4c", 0.2483, 0, 0.8333], ["Au", "4c", 0.2528, 0, 0.3315], ["Au", "4d", 0, 0.2484, 0.2499], ["Au", "4e", 0.5, 0.2497, 0.9167], ["Au", "8f", 0.25, 0.2487, 0.0822], ["Sn", "2a", 0, 0, 0.4997]], "relaxed_in": "r²SCAN", "starting_structure": "a calculated one from the Alexandria database"}, "ground_state": {"method": "r²SCAN", "program": "dft", "energy_above_hull_meV_per_atom": 28, "magnetic_order": "none"}, "notes_on_the_results": {"notes": ["The plasma frequency is 5.62 eV along b, 5.45 along c and 5.31 along a, with a root mean square of 5.46. On their own k-mesh, these sums have 0.30 states per eV and atom at the Fermi level.", "The resistivity times λ is 14.3 × 10⁻¹⁶ Ω m² along c, 14.5 along a and 14.7 along b, with a harmonic mean of 14.5."]}, "run_times": {"this_property": ["r²SCAN single point with band energies, 51 runs (16 atoms, 180 k-points): from 49 s (bands at 148 k-points) to 7.0 min (bands at 648 k-points) on 16 vCPUs, summing to 2.9 h.", "BoltzTraP2, band interpolation and Boltzmann transport, 5 runs (16 atoms, 6 bands): from 6 s (55 irreducible k-points) to 50 s (2,349 irreducible k-points) on 4 vCPUs (AMD EPYC), summing to 88 s.", "BoltzTraP2, band interpolation and Boltzmann transport, 2 runs (16 atoms, 6 bands): 2.0 min (6,118 irreducible k-points) and 19 min (16,840 irreducible k-points) on 32 vCPUs (AMD EPYC).", "Together these used 57 vCPU-hours."]}}